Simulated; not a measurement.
{"formula": "BaAu2", "space_group": "I4_1/amd", "property": "orbital make-up of the electronic states", "method": {"name": "r²SCAN, with Löwdin's projections of the states", "program": "our DFT code", "known_error": "In our tests on 61 crystals, our DFT code and VASP agreed within 0.05 eV on a centre and 1 point on a share nine times in ten, but another choice of orbitals often changes a share by 10 to 60% of itself, and typically moves a centre by 0.1 eV, or by 0.3 for an early metal's d and 0.7 for a metal's p."}, "notes": ["Our DFT code projects the states on free atoms' orbitals, made orthogonal by Löwdin's method, and our own script averages over energy, so counts and shares are approximate.", "A shell's centre is the mean energy of the middle 80% of its filled states, over all its element's atoms, and its marks are the means around their 10% and 90% points. Its count includes its share of the bonds, so a formally empty shell has one too.", "Energies are from the Fermi level, and states are counted down to −12 eV, or −17 for Ba 5p. A shell may have gaps between its marks, so its centre is a mean and needn't be a level. Weight in a distant band can pull a mark far out, and the centre too.", "Densities of states are of both spins, and are converged to about 5%, except beside narrow peaks and in dips. Those at the Fermi level are averaged over about 0.1 eV, so beside a steep edge they take in its tail.", "The empty d shell of Ba is projected on for the shares, and not for the counts.", "The d shell of Ba is wide enough to take in part of the neighbours' states, so its weight at the Fermi level can be too high.", "These states are calculated without spin–orbit coupling, which would split Au 5d and Ba 5p."], "caution": "Some of these results are doubtful; see the notes after them.", "values": {"filled_shells": {"Ba 5p": {"electrons_per_atom": 6.0, "centre_eV": -14.11, "lower_mark_eV": -14.2, "upper_mark_eV": -14.0}, "Au 5d": {"electrons_per_atom": 9.8, "centre_eV": -4.47, "lower_mark_eV": -5.7, "upper_mark_eV": -3.0}}, "states_at_the_fermi_level_per_eV_per_atom": 0.38, "mean_states_per_eV_per_atom_in_ranges_from_the_fermi_level": {"−1.5 to 0 eV": 0.26, "−0.3 to 0 eV": 0.26, "0 to 0.3 eV": 0.51, "0 to 1.5 eV": 0.65}, "shares_at_the_fermi_level_percent": {"Ba 5d": 43, "Au 5d": 9, "the rest": 48}, "states_at_the_fermi_level_per_eV_per_atom_of_its_element": {"Ba 5d": 0.49, "Au 5d": 0.052}}, "structure": {"origin_choice": 2, "cell": {"a": 4.493, "c": 17.288}, "sites": [["Ba", "4a", 0, 0.75, 0.125], ["Au", "8e", 0, 0.25, 0.2959]], "relaxed_in": "r²SCAN", "starting_structure": "a calculated one from the Alexandria database"}, "ground_state": {"method": "r²SCAN", "program": "our DFT code", "energy_above_hull_meV_per_atom": 18, "magnetic_order": "none"}, "notes_on_the_results": {"notes": ["Within 1.5 eV of the Fermi level the density of states, per eV and atom and averaged over about 0.1 eV, is highest (1.24) at +1.45 eV. Within 1.5 eV of the Fermi level it is lowest (0.16) at −0.35 eV.", "The rest of the states lies in shells that aren't named, such as most elements' outer s, or in no orbital, as between the atoms. At the Fermi level it is so large that the named shells are a poor description. Most metals' empty p shells aren't projected on, so their neighbours' counts and shares take in part of that weight.", "The remaining notes are on the crystal's structure and ground state.", "The crystal lies 18 meV per atom above another structure of this formula, a measured one (COD 1510358) in space group P6/mmm."]}, "run_times": {"this_property": ["Our DFT code, r²SCAN single point with density of states, 2 runs (6 atoms, 8×8×8 k-mesh, 15×15×15 k-mesh for the density of states): 21 to 23 s each on 16 vCPUs (Intel Xeon).", "Of these, the runs added for the analysis of the shells (methods run: r²SCAN) used 6.1 vCPU-minutes.", "Of these, the runs added for the analysis of the Fermi level (methods run: r²SCAN) used 5.6 vCPU-minutes.", "A calculation may also rest on runs that weren't added for it."]}}